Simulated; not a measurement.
{"subject": "Diffusion of Br along the (11-21)[1-100] symmetric tilt boundary of Ru (hcp)", "series": ["Solutes and the host's own atoms diffusing along the (11-21)[1-100] symmetric tilt boundary of Ru (hcp), in which the moving element changes", "Diffusion of Br along grain boundaries of Ru (hcp), in which the boundary changes", "Diffusion of Br along the (11-21)[1-100] symmetric tilt boundary of metals, in which the host changes"], "method": "Plane-wave PAW r²SCAN, at a cutoff of 450 eV, with no spin–orbit coupling, zero-point energy, tunnelling or entropy. The periodic cell has 160 sites and one defect, 9.4 Å from its images. Its size is fixed, as are the atoms at its second boundary, 12.9 Å away. The perfect crystal's cell has 96 sites, and meshes that are about as dense. A learned potential proposed the defect's forms and the hops between them, some of several atoms at once, within about 4.5 Å of the boundary. An optimiser of ours then relaxed on r²SCAN's forces the forms that might be lowest, and the forms and saddles of the lowest routes, aiming at 0.03 eV/Å, on 5 k-points and with a Gaussian smearing of 0.25 eV. Those runs had no spin. It passed by those of the host's hops that the potential, corrected by the case's DFT results, put about 0.3 eV or more under their route's top. Hops in which atoms pass from site to site in a ring round the cell were left out. Each relaxed hop was traced from end to end, in steps that move no atom by more than about 1 Å, so a short one may have no points but its ends and its top. No frequencies were calculated. Each energy is a single point on 29 k-points, with a search for lower electronic states, extrapolated from a smearing of 0.15 eV. There the program solves a few k-points and interpolates to the rest, and the search's trials take a coarser mesh. The other methods are such single points on r²SCAN's deciding structures, on 29 k-points, scaled to their own volume of Ru: PBEsol (360 eV, lengths × 0.9954) and RPBE (360 eV, lengths × 1.0116). Lengths, charges and moments are r²SCAN's. A route is a chain of hops that carries Br on without end, at least partly along the named direction, and its migration barrier is its highest point over that defect's lowest form. A guest and its vacancy or extra atom travel together, within about half the cell's width, so routes on which they part are left out. Each activation energy counts from the lowest state in its own cell, so where the boundary binds the mover it can have a higher one than the crystal and still carry more. An activation energy adds the cost of forming that defect from the lowest state of Br in the same cell, with the host's atoms taken from or given to the perfect crystal.", "known_errors": "In random cases without a gap, a second search, twice as hard and on another potential, changed the easiest direction's value by 0.03 eV on average (2% of the mean value), and by over 0.1 eV in 4 of 32, and the other direction's by 0.02 eV on average (1% of the mean value), and by over 0.1 eV in 3 of 32. In tests, mostly of metals' grain boundaries, a new search in a cell of about twice the area changed the easiest direction's value by 0.15 eV on average (8% of the mean value), and by over 0.1 eV in 7 of 12, and the other direction's by 0.13 eV on average (6% of the mean value), and by over 0.1 eV in 3 of 11. One ordered boundary or interface at 0 K isn't a real one, which is more disordered and has many routes.", "lab_check": "This sort missed its lab check, of activation energies in metals. Differences between guests in one metal were off by 0.41 eV, or 148% of their measured size. Differences between metals' self-diffusion were off by 0.50 eV, or 54% of their measured size. Most guests' measurements are of the triple product, which includes segregation, and were compared with the route's top over the guest in the perfect crystal. The median of three of our higher-energy boundaries stood for a polycrystal. Each was taken in its easiest direction, though a real polycrystal needs the harder ones too.", "clean_boundary": {"method": "r²SCAN", "crystal": "hcp", "disorientation_deg": 35.21, "energy_J_m2": 0.995, "excess_volume_A": 0.05, "work_of_separation_J_m2": 6.13, "roomiest_hole_radius_A": 1.89, "roomiest_hole_radius_in_the_bulk_A": 1.89, "repeat_in_coincidence_cells": 1, "found_by": "A search of 2,897 trials on interatomic potentials, ranked by the learned PET-MAD, varied the grains' slide, the boundary's number of atoms and its repeat, at the crystal's composition. r²SCAN relaxed the lowest candidates, and this is the lowest of those that ended soundly, or the simplest that ties with it."}, "in_the_perfect_crystal": [{"defect": "Br on a site", "searched": {"PET-MAD": {"starts": 5, "forms": 1}, "r²SCAN": {"forms": 1}}, "forms": [{"form": "A", "Br": {"neighbours_A": {"Ru": [2.56, 2.57, 2.58, 2.76, 2.77, 2.78, 2.79, 2.79, 2.8, 2.84, 2.85, 2.86]}, "next_atom_beyond_those_A": 3.67, "Voronoi_volume_A3": 14.5, "from_the_nearest_Ru_site_A": 0.18, "Bader_charge_e": -0.29}, "over_the_lowest_form_eV": {"r²SCAN": 0.0}}], "lowest_form_over_the_lowest_state_of_Br_here_eV": {"r²SCAN": 0.0, "PBEsol": 0.0, "RPBE": 0.0}}, {"defect": "Br in place of Ru, with one Ru vacancy", "searched": {"PET-MAD": {"starts": 40, "forms": 9, "paths": 40}, "r²SCAN": {"forms": 3, "paths": 2}}, "forms": [{"form": "A", "Br": {"neighbours_A": {"Ru": [2.44, 2.44, 2.47, 2.48]}, "next_atom_beyond_those_A": 2.9, "Voronoi_volume_A3": 17.3, "from_the_nearest_Ru_site_A": 0.87, "Bader_charge_e": -0.3}, "emptiest_Ru_site_before_it_was_emptied": {"neighbours_A": {"Ru": [2.64, 2.64, 2.64, 2.64, 2.64, 2.64, 2.7, 2.7, 2.7, 2.7, 2.7, 2.7]}, "next_atom_beyond_those_A": 3.78, "Voronoi_volume_A3": 13.5}, "nearest_atom_to_that_site_now_A": 1.77, "Br_to_that_A": 1.77, "over_the_lowest_form_eV": {"r²SCAN": 0.0}}, {"form": "B", "Br": {"neighbours_A": {"Ru": [2.42, 2.43, 2.43, 2.56, 2.81, 2.81]}, "next_atom_beyond_those_A": 3.17, "Voronoi_volume_A3": 17.1, "from_the_nearest_Ru_site_A": 0.92, "Bader_charge_e": -0.31}, "emptiest_Ru_site_before_it_was_emptied": {"neighbours_A": {"Ru": [2.64, 2.64, 2.64, 2.64, 2.64, 2.64, 2.7, 2.7, 2.7, 2.7, 2.7, 2.7]}, "next_atom_beyond_those_A": 3.78, "Voronoi_volume_A3": 13.5}, "nearest_atom_to_that_site_now_A": 1.79, "Br_to_that_A": 1.79, "over_the_lowest_form_eV": {"r²SCAN": 0.16}}], "lowest_form_over_the_lowest_state_of_Br_here_eV": {"r²SCAN": 1.39, "PBEsol": 1.78, "RPBE": 1.4}, "main_hops": [{"hop": 1, "between_forms": ["B", "B"], "atoms_that_move_A": [["Ru", 2.89], ["Br", 1.03]], "Br_at_the_top": {"neighbours_A": {"Ru": [2.59, 2.65, 2.65, 2.65, 2.65, 2.69, 2.7, 2.78, 2.79, 2.88, 2.88]}, "next_atom_beyond_those_A": 3.67, "Voronoi_volume_A3": 14.9, "Bader_charge_e": -0.34}, "top_over_its_two_ends_eV": {"r²SCAN": [2.58, 2.58]}, "top_over_the_lowest_form_eV": {"r²SCAN": 2.74}}], "lowest_route_in_any_direction": {"hops_in_a_repeat": 5, "repeat_A": 2.7, "highest_hop": 1, "migration_barrier_eV": {"r²SCAN": 2.74, "PBEsol": 2.72, "RPBE": 2.51}}}, {"defect": "Br as an interstitial, or on a site beside an interstitial Ru atom", "not_calculated": "The learned potential put this defect's forms, and any routes that it found, over 1 eV above another's."}], "at_the_boundary": [{"defect": "Br on a site", "searched": {"PET-MAD": {"starts": 23, "forms": 7}, "r²SCAN": {"forms": 2}}, "forms": [{"form": "A", "Br": {"height_A": 0.84, "neighbours_A": {"Ru": [2.49, 2.56, 2.57, 2.59, 2.62, 2.64, 2.72, 2.8, 2.87, 2.99, 3.15]}, "next_atom_beyond_those_A": 3.33, "Voronoi_volume_A3": 14.4, "from_the_nearest_Ru_site_A": 0.24, "Bader_charge_e": -0.31}, "over_the_lowest_form_eV": {"r²SCAN": 0.0}}, {"form": "B", "Br": {"height_A": 1.48, "neighbours_A": {"Ru": [2.49, 2.58, 2.58, 2.6, 2.64, 2.66, 2.69, 2.75, 2.86, 3.01, 3.15]}, "next_atom_beyond_those_A": 3.24, "Voronoi_volume_A3": 14.4, "from_the_nearest_Ru_site_A": 0.15, "Bader_charge_e": -0.31}, "over_the_lowest_form_eV": {"r²SCAN": 0.02}}], "lowest_form_over_the_lowest_state_of_Br_here_eV": {"r²SCAN": 0.0, "PBEsol": 0.0, "RPBE": 0.0}}, {"defect": "Br in place of Ru, with one Ru vacancy", "searched": {"PET-MAD": {"starts": 267, "forms": 230, "paths": 1179}, "r²SCAN": {"forms": 16, "paths": 14, "further_tops_looked_at": 37}}, "forms": [{"form": "A", "Br": {"height_A": 1.07, "neighbours_A": {"Ru": [2.44, 2.47, 2.49, 2.65, 2.93, 2.94, 2.96, 2.97]}, "next_atom_beyond_those_A": 3.28, "Voronoi_volume_A3": 17.4, "from_the_nearest_Ru_site_A": 0.84, "Bader_charge_e": -0.32}, "emptiest_Ru_site_before_it_was_emptied": {"height_A": 0.72, "neighbours_A": {"Ru": [2.52, 2.57, 2.61, 2.64, 2.65, 2.65, 2.66, 2.67, 2.7, 2.72, 2.99, 3.11]}, "next_atom_beyond_those_A": 3.41, "Voronoi_volume_A3": 13.7}, "nearest_atom_to_that_site_now_A": 1.74, "Br_to_that_A": 1.74, "over_the_lowest_form_eV": {"r²SCAN": 0.0}}, {"form": "B", "Br": {"height_A": 0.44, "neighbours_A": {"Ru": [2.41, 2.47, 2.47, 2.64, 2.87, 2.9, 3.01, 3.04]}, "next_atom_beyond_those_A": 3.25, "Voronoi_volume_A3": 17.3, "from_the_nearest_Ru_site_A": 0.93, "Bader_charge_e": -0.32}, "emptiest_Ru_site_before_it_was_emptied": {"height_A": 0.0, "neighbours_A": {"Ru": [2.58, 2.58, 2.61, 2.61, 2.65, 2.65, 2.71, 2.71, 2.78, 2.78, 2.85, 2.85]}, "next_atom_beyond_those_A": 3.63, "Voronoi_volume_A3": 13.7}, "nearest_atom_to_that_site_now_A": 1.69, "Br_to_that_A": 1.69, "over_the_lowest_form_eV": {"r²SCAN": 0.06}}, {"form": "C", "Br": {"height_A": 0.9, "neighbours_A": {"Ru": [2.37, 2.44, 2.47, 2.5]}, "next_atom_beyond_those_A": 2.82, "Voronoi_volume_A3": 16.9, "from_the_nearest_Ru_site_A": 0.84, "Bader_charge_e": -0.32}, "emptiest_Ru_site_before_it_was_emptied": {"height_A": 1.34, "neighbours_A": {"Ru": [2.57, 2.58, 2.58, 2.63, 2.67, 2.67, 2.68, 2.69, 2.69, 2.7, 2.85, 3.11]}, "next_atom_beyond_those_A": 3.41, "Voronoi_volume_A3": 13.7}, "nearest_atom_to_that_site_now_A": 1.83, "Br_to_that_A": 1.83, "over_the_lowest_form_eV": {"r²SCAN": 0.25}}, {"form": "D", "Br": {"height_A": 0.23, "neighbours_A": {"Ru": [2.37, 2.45, 2.46, 2.57, 2.76, 2.94]}, "next_atom_beyond_those_A": 3.1, "Voronoi_volume_A3": 17.0, "from_the_nearest_Ru_site_A": 0.85, "Bader_charge_e": -0.31}, "emptiest_Ru_site_before_it_was_emptied": {"height_A": 0.72, "neighbours_A": {"Ru": [2.52, 2.57, 2.61, 2.64, 2.65, 2.65, 2.66, 2.67, 2.7, 2.72, 2.99, 3.11]}, "next_atom_beyond_those_A": 3.41, "Voronoi_volume_A3": 13.7}, "nearest_atom_to_that_site_now_A": 1.8, "Br_to_that_A": 1.8, "over_the_lowest_form_eV": {"r²SCAN": 0.31}}, {"form": "E", "Br": {"height_A": 0.79, "neighbours_A": {"Ru": [2.5, 2.52, 2.58, 2.59, 2.6, 2.63, 2.73, 2.78, 2.9, 2.97]}, "next_atom_beyond_those_A": 3.17, "Voronoi_volume_A3": 14.3, "from_the_nearest_Ru_site_A": 0.2, "Bader_charge_e": -0.31}, "emptiest_Ru_site_before_it_was_emptied": {"height_A": 0.72, "neighbours_A": {"Ru": [2.52, 2.57, 2.61, 2.64, 2.65, 2.65, 2.66, 2.67, 2.7, 2.72, 2.99, 3.11]}, "next_atom_beyond_those_A": 3.41, "Voronoi_volume_A3": 13.7}, "nearest_atom_to_that_site_now_A": 2.26, "Br_to_that_A": 4.66, "over_the_lowest_form_eV": {"r²SCAN": 0.96}}, {"form": "F", "Br": {"height_A": 1.52, "neighbours_A": {"Ru": [2.48, 2.54, 2.55, 2.55, 2.63, 2.64, 2.73, 2.79, 2.88, 3.06]}, "next_atom_beyond_those_A": 3.16, "Voronoi_volume_A3": 14.3, "from_the_nearest_Ru_site_A": 0.18, "Bader_charge_e": -0.31}, "emptiest_Ru_site_before_it_was_emptied": {"height_A": 0.0, "neighbours_A": {"Ru": [2.58, 2.58, 2.61, 2.61, 2.65, 2.65, 2.71, 2.71, 2.78, 2.78, 2.85, 2.85]}, "next_atom_beyond_those_A": 3.63, "Voronoi_volume_A3": 13.7}, "nearest_atom_to_that_site_now_A": 2.36, "Br_to_that_A": 5.02, "over_the_lowest_form_eV": {"r²SCAN": 1.13}}, {"form": "G", "Br": {"height_A": 0.84, "neighbours_A": {"Ru": [2.53, 2.54, 2.58, 2.61, 2.64, 2.64, 2.69, 2.78, 2.86, 2.91]}, "next_atom_beyond_those_A": 3.18, "Voronoi_volume_A3": 14.4, "from_the_nearest_Ru_site_A": 0.19, "Bader_charge_e": -0.32}, "emptiest_Ru_site_before_it_was_emptied": {"height_A": 1.34, "neighbours_A": {"Ru": [2.57, 2.58, 2.58, 2.63, 2.67, 2.67, 2.68, 2.69, 2.69, 2.7, 2.85, 3.11]}, "next_atom_beyond_those_A": 3.41, "Voronoi_volume_A3": 13.7}, "nearest_atom_to_that_site_now_A": 2.38, "Br_to_that_A": 3.9, "over_the_lowest_form_eV": {"r²SCAN": 1.38}}], "lowest_form_over_the_lowest_state_of_Br_here_eV": {"r²SCAN": 0.72, "PBEsol": 1.04, "RPBE": 0.72}, "main_hops": [{"hop": 1, "between_forms": ["D", "G"], "atoms_that_move_A": [["Ru", 2.41], ["Br", 1.96]], "Br_at_the_top": {"height_A": 0.38, "neighbours_A": {"Ru": [2.45, 2.47, 2.48, 2.49, 2.61, 2.7]}, "next_atom_beyond_those_A": 3.0, "Voronoi_volume_A3": 15.0, "Bader_charge_e": -0.3}, "top_over_its_two_ends_eV": {"r²SCAN": [1.86, 0.78]}, "top_over_the_lowest_form_eV": {"r²SCAN": 2.17}}, {"hop": 2, "between_forms": ["D", "D"], "atoms_that_move_A": [["Ru", 2.45], ["Br", 0.87]], "Br_at_the_top": {"height_A": 0.01, "neighbours_A": {"Ru": [2.44, 2.58, 2.58, 2.65, 2.66, 2.9, 2.91, 2.91, 2.91, 2.99, 3.0]}, "next_atom_beyond_those_A": 3.56, "Voronoi_volume_A3": 15.2, "Bader_charge_e": -0.36}, "top_over_its_two_ends_eV": {"r²SCAN": [1.87, 1.87]}, "top_over_the_lowest_form_eV": {"r²SCAN": 2.18}}, {"hop": 3, "between_forms": ["E", "G"], "atoms_that_move_A": [["Ru", 2.26]], "Ru_at_the_top": {"height_A": 0.86, "neighbours_A": {"Ru": [2.43, 2.48, 2.53, 2.57, 2.69]}, "next_atom_beyond_those_A": 3.07, "Voronoi_volume_A3": 16.8, "Bader_charge_e": 0.06}, "top_over_its_two_ends_eV": {"r²SCAN": [1.28, 0.86]}, "top_over_the_lowest_form_eV": {"r²SCAN": 2.24}}, {"hop": 4, "between_forms": ["F", "C"], "atoms_that_move_A": [["Ru", 2.46], ["Br", 1.9]], "Br_at_the_top": {"height_A": 1.46, "neighbours_A": {"Ru": [2.47, 2.52, 2.56, 2.57, 2.64, 2.73, 2.77, 2.84, 2.91]}, "next_atom_beyond_those_A": 3.17, "Voronoi_volume_A3": 15.1, "Bader_charge_e": -0.31}, "top_over_its_two_ends_eV": {"r²SCAN": [1.19, 2.07]}, "top_over_the_lowest_form_eV": {"r²SCAN": 2.32}}], "lowest_route_along_[1-100]": {"hops_in_a_repeat": 14, "repeat_A": {"[1-100]": 4.68, "[11-2-6]": 0.0}, "highest_hop": 3, "migration_barrier_eV": {"r²SCAN": 2.24, "PBEsol": 2.15, "RPBE": 2.05}}, "lowest_route_along_[11-2-6]": {"hops_in_a_repeat": 10, "repeat_A": {"[1-100]": 2.34, "[11-2-6]": 4.47}, "highest_hop": 4, "migration_barrier_eV": {"r²SCAN": 2.32, "PBEsol": 2.26, "RPBE": 2.14}}}, {"defect": "Br as an interstitial, or on a site beside an interstitial Ru atom", "not_calculated": "The learned potential put this defect's forms, and any routes that it found, over 1 eV above another's."}], "result": {"in the perfect crystal": {"carried_in_r²SCAN_by": "Br in place of Ru, with one Ru vacancy", "activation_energy_eV": {"r²SCAN": 4.13, "PBEsol": 4.5, "RPBE": 3.91}}, "along [1-100]": {"carried_in_r²SCAN_by": "Br in place of Ru, with one Ru vacancy", "activation_energy_eV": {"r²SCAN": 2.96, "PBEsol": 3.19, "RPBE": 2.77}}, "along [11-2-6]": {"carried_in_r²SCAN_by": "Br in place of Ru, with one Ru vacancy", "activation_energy_eV": {"r²SCAN": 3.04, "PBEsol": 3.3, "RPBE": 2.86}}, "segregation_energy_eV_negative_if_bound": {"r²SCAN": -1.14, "PBEsol": -1.11, "RPBE": -1.01}, "easiest_top_over_the_lowest_state_in_the_perfect_crystal_eV": {"r²SCAN": 1.81, "PBEsol": 2.07, "RPBE": 1.76}, "easiest_direction_less_the_perfect_crystal_eV": {"r²SCAN": -1.17, "PBEsol": -1.31, "RPBE": -1.14}, "agreement": "The methods agree on the sign. In r²SCAN, PBEsol and RPBE the activation energy is lower along the boundary. They span 0.17 eV, or 13% of the largest.", "with_the_segregation_energy_counted": {"about": "That difference plus the segregation energy is the change in the activation energy of the flux of Br, while it's dilute and in equilibrium with the perfect crystal. A strongly bound one soon fills its sites, and then gains less.", "easiest_direction_less_the_perfect_crystal_eV": {"r²SCAN": -2.32, "PBEsol": -2.43, "RPBE": -2.15}, "agreement": "The methods agree on the sign. In r²SCAN, PBEsol and RPBE that flux has a lower activation energy along the boundary. They span 0.28 eV, or 12% of the largest."}, "log10_rates": {"about": "The common logarithm of (kT/h) exp(−E/kT), per second, with that activation energy as E. The prefactor is assumed, and entropies and correlation are left out, so it may be off by a few powers of ten.", "at_100_C": {"easiest direction": {"r²SCAN": -27.1, "PBEsol": -30.2, "RPBE": -24.5, "spread": 5.7}, "perfect crystal": {"r²SCAN": -42.9, "PBEsol": -47.9, "RPBE": -39.9, "spread": 8.0}}, "at_400_C": {"easiest direction": {"r²SCAN": -9.0, "PBEsol": -10.7, "RPBE": -7.6, "spread": 3.1}, "perfect crystal": {"r²SCAN": -17.8, "PBEsol": -20.5, "RPBE": -16.1, "spread": 4.4}}}}, "structures": {"of": "Br in place of Ru, with one Ru vacancy, at the boundary, relaxed in r²SCAN", "cell_A": [[9.3673, 0.0, 0.0], [-4.6836, 8.9433, 0.0], [0.0, 0.0, 25.8807]], "boundary_at_z_A": 12.94, "symbols": "Ru Ru Ru Ru Ru Ru Ru Ru Ru Ru Ru Ru Ru Ru Ru Ru Ru Ru Ru Ru Ru Ru Ru Ru Ru Ru Ru Ru Ru Ru Ru Ru Ru Ru Ru Ru Ru Ru Ru Ru Ru Ru Ru Ru Ru Ru Ru Ru Ru Ru Ru Ru Ru Ru Ru Ru Ru Ru Ru Ru Ru Ru Ru Ru Ru Ru Ru Ru Ru Ru Ru Ru Ru Ru Ru Ru Ru Ru Ru Ru Ru Ru Ru Ru Ru Ru Ru Ru Ru Ru Ru Ru Ru Ru Ru Ru Ru Ru Ru Ru Ru Ru Ru Ru Ru Ru Ru Ru Ru Ru Ru Ru Ru Ru Ru Ru Ru Ru Ru Ru Ru Ru Ru Ru Ru Ru Ru Ru Ru Ru Ru Ru Ru Ru Ru Ru Ru Ru Ru Ru Ru Ru Ru Ru Ru Ru Ru Ru Ru Ru Ru Ru Ru Ru Ru Ru Ru Ru Br", "lowest_form_A": [[2.34, 2.52, 0.0], [1.03, 0.38, 0.72], [0.16, 2.82, 1.34], [3.35, 0.81, 1.94], [1.33, 0.81, 23.94], [-0.16, 2.82, 24.54], [3.65, 0.38, 25.16], [0.0, 6.99, 0.0], [-1.31, 4.85, 0.72], [-2.18, 7.29, 1.34], [1.01, 5.28, 1.94], [-1.01, 5.28, 23.94], [-2.5, 7.29, 24.54], [1.31, 4.85, 25.16], [7.02, 2.52, 0.0], [5.72, 0.38, 0.72], [4.84, 2.82, 1.34], [8.03, 0.81, 1.94], [6.02, 0.81, 23.94], [4.53, 2.82, 24.54], [8.33, 0.38, 25.16], [4.68, 6.99, 0.0], [3.38, 4.85, 0.72], [2.5, 7.29, 1.34], [5.69, 5.28, 1.94], [3.68, 5.28, 23.94], [2.18, 7.29, 24.54], [5.99, 4.85, 25.16], [2.5, 3.23, 2.61], [0.97, 1.2, 3.25], [0.18, 3.66, 3.89], [3.3, 1.63, 4.54], [2.52, 4.07, 5.19], [0.96, 2.04, 5.83], [2.52, 0.01, 6.48], [3.3, 2.44, 7.11], [0.18, 0.41, 7.75], [0.96, 2.85, 8.4], [2.52, 0.82, 9.07], [-1.38, 3.26, 9.67], [0.14, 1.25, 10.33], [0.98, 3.64, 11.0], [2.5, 1.65, 11.62], [-0.07, 1.99, 12.93], [1.4, 4.01, 13.72], [2.19, 1.6, 14.29], [-0.98, 3.64, 14.91], [-0.15, 1.22, 15.54], [1.39, 3.24, 16.2], [2.16, 0.8, 16.83], [-0.95, 2.84, 17.46], [-0.18, 0.39, 18.13], [1.38, 2.42, 18.78], [2.16, -0.02, 19.41], [-0.96, 2.02, 20.05], [2.16, 4.06, 20.69], [1.38, 1.62, 21.34], [-0.18, 3.65, 21.99], [3.71, 1.2, 22.63], [2.19, 3.22, 23.27], [0.15, 7.7, 2.61], [-1.37, 5.67, 3.25], [-2.16, 8.13, 3.89], [0.96, 6.1, 4.54], [0.18, 8.54, 5.19], [-1.38, 6.52, 5.83], [0.18, 4.49, 6.49], [0.97, 6.93, 7.1], [-2.17, 4.9, 7.76], [-1.37, 7.33, 8.42], [0.18, 5.29, 9.0], [-3.72, 7.77, 9.69], [-2.24, 5.72, 10.32], [-1.33, 8.16, 11.01], [-3.66, 8.62, 12.23], [-2.51, 6.48, 13.06], [-1.0, 8.53, 13.64], [-0.14, 6.08, 14.29], [-3.35, 8.1, 14.91], [-2.51, 5.67, 15.54], [-0.97, 7.72, 16.19], [-0.18, 5.28, 16.82], [-3.31, 7.3, 17.48], [-2.52, 4.86, 18.13], [-0.96, 6.9, 18.77], [-0.18, 4.46, 19.41], [-3.31, 6.49, 20.05], [-0.18, 8.53, 20.69], [-0.96, 6.09, 21.34], [-2.53, 8.12, 21.99], [1.37, 5.67, 22.63], [-0.16, 7.69, 23.27], [7.18, 3.23, 2.61], [5.65, 1.21, 3.25], [4.87, 3.66, 3.89], [7.99, 1.63, 4.54], [7.21, 4.07, 5.19], [5.64, 2.04, 5.83], [7.2, 0.02, 6.47], [7.98, 2.46, 7.14], [4.86, 0.41, 7.75], [5.63, 2.86, 8.4], [7.2, 0.83, 9.06], [3.3, 3.28, 9.71], [4.83, 1.23, 10.33], [5.62, 3.66, 10.96], [7.15, 1.76, 11.67], [3.35, 4.12, 12.2], [4.68, 1.97, 12.93], [6.07, 4.05, 13.58], [6.89, 1.65, 14.28], [3.72, 3.64, 14.86], [4.53, 1.21, 15.54], [6.07, 3.24, 16.19], [6.84, 0.79, 16.83], [3.73, 2.83, 17.48], [4.51, 0.39, 18.13], [6.06, 2.42, 18.76], [6.85, -0.01, 19.41], [3.72, 2.02, 20.04], [6.84, 4.05, 20.69], [6.06, 1.61, 21.34], [4.5, 3.64, 21.99], [8.4, 1.2, 22.63], [6.87, 3.22, 23.27], [4.84, 7.7, 2.61], [3.31, 5.68, 3.25], [2.52, 8.13, 3.89], [5.65, 6.1, 4.54], [4.86, 8.55, 5.19], [3.31, 6.51, 5.83], [4.86, 4.48, 6.46], [5.65, 6.92, 7.1], [2.52, 4.89, 7.75], [3.3, 7.34, 8.39], [4.84, 5.31, 9.06], [0.98, 7.77, 9.71], [2.53, 5.73, 10.3], [3.33, 8.15, 11.0], [4.85, 6.14, 11.58], [1.08, 8.64, 12.2], [2.27, 6.44, 12.92], [3.65, 8.54, 13.66], [4.5, 6.08, 14.22], [1.34, 8.11, 14.88], [2.18, 5.68, 15.56], [3.72, 7.71, 16.18], [4.51, 5.27, 16.82], [1.38, 7.3, 17.48], [2.16, 4.86, 18.13], [3.72, 6.9, 18.77], [4.51, 4.46, 19.41], [1.38, 6.5, 20.05], [4.5, 8.52, 20.69], [3.72, 6.08, 21.34], [2.16, 8.12, 21.99], [6.06, 5.67, 22.63], [4.53, 7.69, 23.27], [-0.34, 5.5, 11.87]], "top_of_the_easiest_route_A": [[2.34, 2.52, 0.0], [1.03, 0.38, 0.72], [0.16, 2.82, 1.34], [3.35, 0.81, 1.94], [1.33, 0.81, 23.94], [-0.16, 2.82, 24.54], [3.65, 0.38, 25.16], [0.0, 6.99, 0.0], [-1.31, 4.85, 0.72], [-2.18, 7.29, 1.34], [1.01, 5.28, 1.94], [-1.01, 5.28, 23.94], [-2.5, 7.29, 24.54], [1.31, 4.85, 25.16], [7.02, 2.52, 0.0], [5.72, 0.38, 0.72], [4.84, 2.82, 1.34], [8.03, 0.81, 1.94], [6.02, 0.81, 23.94], [4.53, 2.82, 24.54], [8.33, 0.38, 25.16], [4.68, 6.99, 0.0], [3.38, 4.85, 0.72], [2.5, 7.29, 1.34], [5.69, 5.28, 1.94], [3.68, 5.28, 23.94], [2.18, 7.29, 24.54], [5.99, 4.85, 25.16], [2.49, 3.22, 2.61], [0.96, 1.19, 3.25], [0.17, 3.64, 3.89], [3.29, 1.61, 4.54], [2.51, 4.04, 5.19], [0.94, 2.01, 5.84], [2.5, -0.02, 6.48], [3.28, 2.42, 7.13], [0.15, 0.36, 7.76], [0.93, 2.81, 8.39], [2.48, 0.79, 9.06], [-1.42, 3.19, 9.65], [0.12, 1.18, 10.33], [1.0, 3.61, 10.92], [2.46, 1.68, 11.69], [0.09, 2.0, 12.91], [1.61, 4.09, 13.51], [2.26, 1.7, 14.3], [-0.89, 3.7, 14.9], [-0.11, 1.26, 15.55], [1.42, 3.3, 16.17], [2.19, 0.85, 16.83], [-0.92, 2.89, 17.45], [-0.15, 0.43, 18.12], [1.41, 2.47, 18.76], [2.18, 0.02, 19.41], [-0.94, 2.05, 20.04], [2.18, 4.08, 20.69], [1.39, 1.64, 21.34], [-0.18, 3.66, 21.99], [3.72, 1.21, 22.63], [2.19, 3.23, 23.27], [0.15, 7.69, 2.61], [-1.38, 5.66, 3.25], [-2.17, 8.11, 3.89], [0.95, 6.08, 4.54], [0.16, 8.52, 5.19], [-1.4, 6.48, 5.83], [0.15, 4.45, 6.47], [0.94, 6.88, 7.11], [-2.19, 4.86, 7.75], [-1.41, 7.3, 8.4], [0.1, 5.26, 9.06], [-3.75, 7.71, 9.72], [-2.23, 5.71, 10.3], [-1.39, 8.09, 11.02], [0.12, 6.06, 11.63], [-3.67, 8.6, 12.19], [-2.51, 6.5, 12.91], [-1.01, 8.57, 13.68], [-0.1, 6.14, 14.24], [-3.32, 8.17, 14.89], [-2.46, 5.75, 15.53], [-0.94, 7.77, 16.18], [-0.14, 5.32, 16.82], [-3.28, 7.35, 17.47], [-2.49, 4.91, 18.12], [-0.94, 6.93, 18.77], [-0.16, 4.49, 19.41], [-3.29, 6.52, 20.04], [-0.17, 8.55, 20.69], [-0.95, 6.11, 21.34], [-2.52, 8.14, 21.99], [1.38, 5.68, 22.63], [-0.15, 7.7, 23.27], [7.17, 3.22, 2.61], [5.64, 1.19, 3.25], [4.86, 3.64, 3.89], [7.98, 1.6, 4.54], [7.19, 4.04, 5.19], [5.62, 2.01, 5.83], [7.18, -0.02, 6.47], [7.96, 2.4, 7.13], [4.84, 0.36, 7.75], [5.63, 2.82, 8.39], [7.18, 0.75, 9.07], [3.28, 3.24, 9.7], [4.8, 1.19, 10.3], [5.57, 3.52, 10.91], [7.15, 1.51, 11.65], [4.65, 2.02, 12.89], [6.09, 4.09, 13.64], [6.9, 1.68, 14.3], [3.79, 3.72, 14.86], [4.58, 1.27, 15.54], [6.12, 3.3, 16.18], [6.88, 0.86, 16.83], [3.77, 2.88, 17.46], [4.53, 0.44, 18.13], [6.09, 2.47, 18.77], [6.87, 0.02, 19.41], [3.74, 2.05, 20.04], [6.86, 4.08, 20.69], [6.08, 1.64, 21.34], [4.51, 3.66, 21.99], [8.41, 1.21, 22.63], [6.88, 3.23, 23.27], [4.83, 7.69, 2.61], [3.3, 5.66, 3.25], [2.52, 8.11, 3.89], [5.63, 6.08, 4.55], [4.85, 8.52, 5.19], [3.28, 6.48, 5.84], [4.83, 4.45, 6.5], [5.62, 6.88, 7.11], [2.48, 4.86, 7.76], [3.28, 7.27, 8.42], [4.82, 5.26, 9.1], [0.92, 7.71, 9.7], [2.43, 5.69, 10.32], [3.39, 7.99, 11.06], [4.14, 5.1, 12.08], [0.95, 8.56, 12.19], [2.24, 6.55, 13.02], [3.7, 8.6, 13.67], [4.58, 6.16, 14.29], [1.35, 8.16, 14.9], [2.2, 5.72, 15.53], [3.73, 7.77, 16.19], [4.54, 5.32, 16.82], [1.41, 7.35, 17.47], [2.19, 4.9, 18.12], [3.74, 6.93, 18.77], [4.53, 4.49, 19.41], [1.4, 6.52, 20.04], [4.52, 8.55, 20.69], [3.73, 6.11, 21.34], [2.16, 8.14, 21.99], [6.06, 5.68, 22.63], [4.53, 7.7, 23.27], [-1.26, 3.96, 12.16]]}, "run_times": ["search for forms and paths on the learned potential PET-MAD, 16 runs (95 to 160 atoms): 2 to 1,459 s each on 8 vCPUs (AMD EPYC, Intel Xeon).", "search for forms and paths on the learned potential PET-MAD, 2 runs (159 to 161 atoms): 4,767 to 10,080 s each on 16 vCPUs (AMD EPYC).", "force constants on the learned potential PET-MAD, from which DFT's optimiser starts, 11 runs (159 to 160 atoms): 69 to 213 s each on 8 vCPUs (AMD EPYC, Intel Xeon).", "r²SCAN relaxations of forms, paths and saddles in the DFT code, 15 runs (159 to 160 atoms): 32 to 166 s each on one H100.", "r²SCAN single point, with a search for lower electronic states, in the DFT code, 14 runs (159 to 160 atoms): 56 to 72 s each on one H100.", "PBEsol stresses of the perfect crystal, for its lattice, in the DFT code (2 atoms): 13 s on 16 vCPUs (AMD EPYC).", "PBEsol single point, with a search for lower electronic states, in the DFT code, 6 runs (159 to 160 atoms): 26 to 34 s each on one H100.", "RPBE stresses of the perfect crystal, for its lattice, in the DFT code (2 atoms): 13 s on 16 vCPUs (AMD EPYC).", "RPBE single point, with a search for lower electronic states, in the DFT code, 7 runs (159 to 160 atoms): 28 to 32 s each on one H100.", "PBEsol single point, with a search for lower electronic states, in the DFT code (160 atoms): 29 s on one H200.", "r²SCAN relaxations of forms, paths and saddles in the DFT code, 6 runs (95 to 96 atoms): 349 to 1,233 s each on 8 vCPUs (AMD EPYC 9755).", "r²SCAN single point, with a search for lower electronic states, in the DFT code, 5 runs (95 to 96 atoms): 676 to 1,173 s each on 8 vCPUs (AMD EPYC, AMD EPYC 9755).", "PBEsol single point, with a search for lower electronic states, in the DFT code, 4 runs (95 to 96 atoms): 238 to 555 s each on 8 vCPUs (AMD EPYC, AMD EPYC 9755).", "RPBE single point, with a search for lower electronic states, in the DFT code, 4 runs (95 to 96 atoms): 251 to 584 s each on 8 vCPUs (AMD EPYC, AMD EPYC 9755)."]}